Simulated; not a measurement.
{"formula": "Li2WO3(TeO3)", "space_group": "P2_1/c", "property": "relaxed structure and ground state", "method": {"name": "r²SCAN+D4", "program": "dft", "in_general": "The crystal is relaxed with density functional theory in a plane-wave PAW code, using r²SCAN+D4, with spin. That is r²SCAN, a meta-GGA functional, with the D4 correction for dispersion forces. DFT starts from a learned potential's guess (PET-MAD or PET-OMat) where that lies near the starting structure, and from the starting structure too where the guess goes far. A few collinear magnetic orders are tried wherever a moment survives, and the relaxation keeps the starting symmetry unless such an order lowers it. All this is at 0 K, for perfectly ordered crystals, without zero-point energy, spin–orbit coupling or a Hubbard U. D4 adds an attraction between pairs of atoms, whose strength goes by their elements, their numbers of neighbours and their estimated charges, and a term for triples. For many elements the pairs' strength can change abruptly with the number of neighbours, which put steps of up to 40 meV per atom in the energies of their measured crystals as we scaled the cells. Such steps turned up with Be, Na, Mg, K, Ca, Cr, Mn, Fe, Co, Ni, Rb, Sr, Tc, Ru, Pd, In, Sn, Cs, Ba, Eu, Re, Os, Tl and Pb, though seldom with some of them. Smaller ones, of up to about 7 meV per atom, also turned up with some of the other elements, most often Mo and W."}, "values": {"volume_Å3_per_atom": 12.02, "density_g_per_cm3": 5.82, "formation_energy_eV_per_atom": -2.044, "band_gap_eV": 3.98, "least_direct_gap_eV": 4.02, "magnetic_order": "none"}, "structure": {"cell": {"a": 5.373, "b": 12.869, "c": 8.475, "beta": 124.9}, "sites": [["Li", "4e", 0.0436, 0.0693, 0.2385], ["Li", "4e", 0.2619, 0.1471, 0.0193], ["W", "4e", 0.4755, 0.0921, 0.7572], ["Te", "4e", 0.1819, 0.7026, 0.9329], ["O", "4e", 0.1538, 0.0554, 0.7597], ["O", "4e", 0.1911, 0.6923, 0.7082], ["O", "4e", 0.2208, 0.2487, 0.6917], ["O", "4e", 0.306, 0.0226, 0.1612], ["O", "4e", 0.3167, 0.0932, 0.5085], ["O", "4e", 0.332, 0.6569, 0.4681]], "relaxed_in": "r²SCAN+D4", "starting_structure": "a measured one from the Crystallography Open Database", "before_relaxation": {"space_group": "P2_1/c", "cell": {"a": 5.395, "b": 12.944, "c": 8.527, "beta": 124.87}, "sites": [["Li", "4e", 0.043, 0.068, 0.2361], ["Li", "4e", 0.265, 0.146, 0.0212], ["W", "4e", 0.4721, 0.0929, 0.7549], ["Te", "4e", 0.1828, 0.7042, 0.9321], ["O", "4e", 0.1566, 0.0557, 0.7604], ["O", "4e", 0.1961, 0.6929, 0.7114], ["O", "4e", 0.2197, 0.2482, 0.6932], ["O", "4e", 0.3086, 0.0201, 0.1636], ["O", "4e", 0.3123, 0.0929, 0.5081], ["O", "4e", 0.331, 0.6574, 0.4691]]}}, "measured": ["Measured at 293 K: a = 5.395 Å, b = 12.944 Å, c = 8.527 Å and β = 124.87° (Nguyen and Halasyamani, Inorganic Chemistry, 2012; COD 4330276). The relaxed volume is 1.6% smaller. In the measured cell, the relaxed fractional coordinates put every atom within 0.04 Å of its measured place."], "notes_on_the_results": {"notes": ["Relaxed Li₂WO₃(TeO₃): space group P2_1/c, 40 atoms in the primitive cell, 12.02 Å³ per atom, 5.82 g/cm³", "Neighbours: Li1 has 5 O (4 at 1.91 to 2.09 and 1 at 2.64 Å) [1 more O at 3.02 Å]. Li2 has 5 O at 1.93 to 2.26 Å. W has 6 O (3 at 1.76 to 1.80 and 3 at 2.09 to 2.32 Å) [WO₆ octahedron, uneven bonds, angles 76 to 104°]. Te has 4 O (3 at 1.88 to 1.94 and 1 at 2.48 Å) [TeO₃ trigonal pyramid]. O1 has 1 W at 1.80 Å, 2 Li at 1.93 and 2.26 Å and 1 Te at 2.48 Å. O2 has 1 Te at 1.94 Å, 1 W at 2.09 Å and 1 Li at 2.15 Å. O3 has 1 Te at 1.88 Å, 2 Li at 2.09 and 2.64 Å and 1 W at 2.32 Å. O4 has 1 W at 1.76 Å and 2 Li at 1.93 and 1.96 Å. O5 has 1 W at 1.76 Å and 1 Li at 1.91 Å. O6 has 1 Te at 1.93 Å, 2 Li at 2.09 and 2.13 Å and 1 W at 2.10 Å. The shortest Li–Li distance is 2.89 Å and Li–W 3.11 Å.", "Formation energy: −2.044 eV per atom, from bcc Li (space group Im-3m), bcc W (space group Im-3m), trigonal Te (space group P3_121) and O₂ molecules.", "Magnetism: no moments survive from a start with parallel spins.", "Band gap (r²SCAN+D4): 3.98 eV, indirect, from Γ to a point near k = (0.02, 0.06, −0.41). The least direct gap is 4.02 eV, at Γ. Here k is in the reciprocal axes of the conventional cell."]}, "run_times": {"this_calculation": ["The learned potential PET-MAD, first guess at the structure, which DFT may not use (40 atoms): 13 s on 4 vCPUs (Intel Xeon).", "r²SCAN+D4 single point, 2 runs (40 atoms): 18 s (20 k-points, spin-polarised) and 36 s (80 k-points) on 16 vCPUs (Intel Xeon).", "r²SCAN+D4 relaxation (40 atoms, 20 k-points, 10 steps): 26 s on 16 vCPUs (AMD EPYC).", "r²SCAN+D4 single point with band energies, 2 runs (40 atoms, 20 k-points): 13 s (bands at 22 k-points) and 37 s (bands at 80 k-points) on 16 vCPUs.", "Together these used 36 vCPU-minutes."]}}